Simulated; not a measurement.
{"formula": "CrMn2CuN", "space_group": "P-4m2", "property": "electric field gradients and quadrupole couplings", "method": {"name": "r²SCAN", "program": "dft", "known_error": "In our tests on 74 crystals, none a known magnet or with a U, 83 quadrupole couplings lay typically 10% from the measured ones, but small ones can be far off, and in four salts with nearly degenerate d orbitals Fe's Mössbauer splittings were mostly 1.6 to 3 times too large."}, "notes": ["The gradients are for atoms at rest. Vzz is the tensor's principal value of largest size. A coupling is the size of eQVzz/h, for the isotope's tabulated quadrupole moment Q (Stone, IAEA, INDC(NDS)-0833, 2021).", "The gradients are those of the magnetic state, whose order, uneven filling of the orbitals or slight distortion can give a site a gradient or an asymmetry that the structure's symmetry forbids. Where it makes a site's atoms differ, the largest is given. An NQR line leaves out the hyperfine field of that order, which would split it.", "The remaining notes are on the crystal's structure and ground state.", "r²SCAN can give a metal moments that are too large, or that the real one lacks, and can choose the wrong order.", "r²SCAN's large moments on Mn made several metals' volumes over 5% too large in our tests."], "caution": "Some of these results are doubtful; see the notes after them.", "structure": {"cell": {"a": 3.926, "c": 3.932}, "sites": [["Cr", "1a", 0, 0, 0], ["Mn", "2g", 0, 0.5, 0.4617], ["Cu", "1b", 0.5, 0.5, 0], ["N", "1d", 0, 0, 0.5]], "relaxed_in": "r²SCAN", "starting_structure": "a calculated one from the Alexandria database"}, "values": {"sites": {"Cr": {"Vzz_1e21_V_per_m2": -6.71, "asymmetry": 0.0, "isotope": "53Cr", "quadrupole_coupling_size_MHz": 24.3, "highest_NQR_line_MHz": 12.2}, "Mn": {"Vzz_1e21_V_per_m2": -8.36, "asymmetry": 0.08, "isotope": "55Mn", "quadrupole_coupling_size_MHz": 66.7, "highest_NQR_line_MHz": 20.0}, "Cu": {"Vzz_1e21_V_per_m2": -0.28, "asymmetry": 0.0, "Vzz_axis": "along c", "isotope": "63Cu", "quadrupole_coupling_size_MHz": 1.48, "highest_NQR_line_MHz": 0.741}, "N": {"Vzz_1e21_V_per_m2": -1.7, "asymmetry": 0.0, "isotope": "14N", "quadrupole_coupling_size_MHz": 0.84, "highest_NQR_line_MHz": 0.63}}}, "ground_state": {"method": "r²SCAN", "program": "dft", "energy_above_hull_meV_per_atom": 99, "magnetic_order": "antiferromagnetic", "kind_of_order_is_decided_in_this_method": false}, "notes_on_the_results": {"notes": ["By Löwdin's projections, Cu's d orbitals hold 9.74 electrons, and dxy + dx²−y² − (dxz + dyz)/2 − dz² is −0.01, with z along the axis of Vzz. These counts move charge from anions to cations, so they compare only between sites with like neighbours, and to about 0.03 electron. A positive imbalance makes Vzz more positive, but uneven p orbitals, which aren't counted, often outweigh it.", "At Cr, Mn and N, a coarser mesh of k-points may change the gradient by up to a quarter, or by 0.04 × 10²¹ V/m² where it is small.", "The remaining notes are on the crystal's structure and ground state.", "The crystal's relaxation began in space group P4/mmm with 5 atoms in the primitive cell, and didn't keep that symmetry.", "The magnetic order is undecided, since the runs disagree on how the lowest states rank."]}, "run_times": {"this_property": ["r²SCAN single point with electric field gradients, 2 runs (10 atoms, spin-polarised): 52 s (1,536 k-points) and 74 s (3,150 k-points) on 16 vCPUs (AMD EPYC).", "r²SCAN single point (10 atoms, 810 k-points, spin-polarised): 27 s on 16 vCPUs (AMD EPYC).", "Together these used 41 vCPU-minutes."]}}